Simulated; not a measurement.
{"formula": "TaFeGe", "space_group": "Pnma", "property": "Raman spectrum", "method": {"name": "harmonic modes at Γ, from force constants by displacements in r²SCAN", "program": "The DFT code, with our own scripts for the modes and their symmetries", "known_error": "In our tests on 8 metals, half of 23 measured Raman lines were met within 2.1%, but three were 13 to 15% off."}, "notes": ["Only a few kinds of bond are examined in naming a mode's motion, so it may also stretch others.", "The lines' areas aren't calculated.", "Scattering by magnons is left out.", "The k-points can move a metal's low modes far: in our tests a denser mesh raised one by half in one metal, and made a large imaginary one real in another.", "The values leave out spin–orbit coupling.", "The remaining notes are on the crystal's structure and ground state.", "r²SCAN can give a metal moments that are too large, or that the real one lacks, and can choose the wrong order."], "caution": "Some of these results are doubtful; see the notes after them.", "values": {"lines_allowed_by_symmetry": 18, "strongest_line_cm-1": null, "strongest_line_percent_of_area": null, "strongest_line_efficiency_1e-9_per_cm_per_sr": null, "total_efficiency_1e-9_per_cm_per_sr": null, "lines": [{"frequency_cm-1": 73, "symmetry": "B1g", "kinetic_energy_and_motion": "Ta 68%, Ge 25%"}, {"frequency_cm-1": 81, "symmetry": "Ag", "kinetic_energy_and_motion": "Ta 62%, Ge 25%"}, {"frequency_cm-1": 90, "symmetry": "Ag", "kinetic_energy_and_motion": "Ta 71%, Ge 23%"}, {"frequency_cm-1": 118, "symmetry": "B3g", "kinetic_energy_and_motion": "Ta 100%"}, {"frequency_cm-1": 120, "symmetry": "B2g", "kinetic_energy_and_motion": "Ta 87%"}, {"frequency_cm-1": 136, "symmetry": "B2g", "kinetic_energy_and_motion": "Ta 99%"}, {"frequency_cm-1": 161, "symmetry": "B3g", "kinetic_energy_and_motion": "Fe 65%, Ge 35%"}, {"frequency_cm-1": 163, "symmetry": "B1g", "kinetic_energy_and_motion": "Fe 65%, Ta 22%"}, {"frequency_cm-1": 172, "symmetry": "Ag", "kinetic_energy_and_motion": "Ta 40%, Fe 34%, Ge 25%"}, {"frequency_cm-1": 185, "symmetry": "B2g", "kinetic_energy_and_motion": "Fe 62%, Ge 37%"}, {"frequency_cm-1": 211, "symmetry": "Ag", "kinetic_energy_and_motion": "Fe 56%, Ge 27%, Ta 17%"}, {"frequency_cm-1": 234, "symmetry": "B2g", "kinetic_energy_and_motion": "Ge 65%, Fe 28%; stretches Fe–Ge"}, {"frequency_cm-1": 251, "symmetry": "B2g", "kinetic_energy_and_motion": "Fe 59%, Ge 36%; stretches Fe–Ge"}, {"frequency_cm-1": 266, "symmetry": "B3g", "kinetic_energy_and_motion": "Ge 64%, Fe 35%; stretches Fe–Ge"}, {"frequency_cm-1": 272, "symmetry": "Ag", "kinetic_energy_and_motion": "Ge 56%, Fe 35%; stretches Fe–Ge"}, {"frequency_cm-1": 281, "symmetry": "B1g", "kinetic_energy_and_motion": "Ge 63%, Fe 28%; stretches Fe–Ge"}, {"frequency_cm-1": 283, "symmetry": "B2g", "kinetic_energy_and_motion": "Fe 50%, Ge 49%; stretches Fe–Ge"}, {"frequency_cm-1": 313, "symmetry": "Ag", "kinetic_energy_and_motion": "Fe 56%, Ge 43%; stretches Fe–Ge"}], "optical_modes_by_where_symmetry_allows_them": {"Raman": "6Ag + 3B1g + 6B2g + 3B3g", "infrared": "5B1u + 2B2u + 5B3u", "neither Raman nor infrared": "3Au"}}, "structure": {"cell": {"a": 6.413, "b": 3.565, "c": 7.626}, "sites": [["Ta", "4c", 0.0378, 0.25, 0.1627], ["Fe", "4c", 0.1351, 0.25, 0.5615], ["Ge", "4c", 0.2634, 0.25, 0.8643]], "relaxed_in": "r²SCAN", "starting_structure": "a calculated one from the Materials Project"}, "ground_state": {"method": "r²SCAN", "program": "dft", "energy_above_hull_meV_per_atom": 0, "magnetic_order": "antiferromagnetic"}, "notes_on_the_results": {"notes": ["In r²SCAN the crystal has no gap, so any laser would be in resonance.", "A separate calculation of its harmonic spectrum, by frozen waves, found no imaginary mode at its own wavevectors."]}, "run_times": {"this_property": ["r²SCAN finite-difference Γ-point phonons with their ground state (12 atoms, 540 k-points, spin-polarised): 58 min on 16 vCPUs (Intel Xeon)."]}}